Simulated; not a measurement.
{"formula": "Sc3Rh2PdSn3", "space_group": "P-62m", "property": "relaxed structure and formation energy", "method": {"name": "r²SCAN", "program": "dft", "known_error": "On alloys and other crystals with few anions or none in our tests, it missed measured formation enthalpies by 0.05 eV per atom and volumes by 1.5% on average. Its competing phases and elements may have used any of our builds. Put on one zero, their energies agreed within 0.13 meV per atom in nine of ten, but about one magnetic run in fifty ended in another state."}, "notes": ["A learned potential took the relaxation's first steps, and DFT finished it. No distortion of lower symmetry was looked for, except any that an order of spins or orbitals brings, so the crystal may be unstable against one.", "The values with spin–orbit coupling rest on a further run, with no atom moved. All the others leave it out.", "The hull is built from a list of measured and predicted phases of these elements, in the same method. Most of those were relaxed by a learned potential and then loosely by DFT, which in a few left the potential's cell as it was.", "In our tests the cohesive energies of 22 transition metals missed by 0.4 eV per atom on average, and a compound carries its elements' errors in proportion.", "The states at the Fermi level are averaged over about 0.1 eV.", "Our list of phases has no other structure of this formula, so none was compared.", "r²SCAN puts grey tin, the reference for Sn, about 0.1 eV per atom too far below white tin, the metal (against the real difference in Mehl et al., arXiv:2010.07168). So a metal's formation energy can be about 0.1 eV too high for each Sn atom, as our fit to measured intermetallics also finds, with a wide scatter. That changes its energy above the hull only where elemental Sn is a competing phase."], "structure": {"cell": {"a": 7.578, "c": 3.407}, "sites": [["Sc", "3f", 0.3927, 0, 0], ["Rh", "2d", "1/3", "2/3", 0.5], ["Pd", "1a", 0, 0, 0], ["Sn", "3g", 0.7186, 0, 0.5]], "relaxed_in": "r²SCAN", "before_relaxation": {"source": "a calculated one from the Open Quantum Materials Database", "space_group": "P-62m", "cell": {"a": 7.618, "c": 3.432}, "sites": [["Sc", "3f", 0.3942, 0, 0], ["Rh", "2d", "1/3", "2/3", 0.5], ["Pd", "1a", 0, 0, 0], ["Sn", "3g", 0.7197, 0, 0.5]]}}, "values": {"formation_energy_eV_per_atom": -0.893, "energy_above_hull_meV_per_atom": 17, "cohesive_energy_eV_per_atom": 4.99, "band_gap_eV": 0.0, "states_at_fermi_level_per_eV_per_atom": 0.25, "unenhanced_sommerfeld_coefficient_mJ_per_K2_per_mol_of_atoms": 0.59, "density_g_per_cm3": 7.87, "volume_Å3_per_atom": 18.83, "magnetic_order": "none", "formation_energy_with_spin_orbit_eV_per_atom": -0.89, "band_gap_with_spin_orbit_eV": 0.0, "states_at_fermi_level_with_spin_orbit_per_eV_per_atom": 0.25, "dimensions_of_bonding": 3, "is_polar": false, "nearest_neighbours_Å": {"Pd–Sn": 2.73, "Rh–Sn": 2.74, "Sc–Rh": 2.89}, "neighbours": {"Sc": "4 Rh at 2.89 Å, 1 Pd at 2.98 Å, 6 Sn (2 at 3.00 and 4 at 3.16 Å) and 2 Sc at 3.41 Å", "Rh": "3 Sn at 2.74 Å, 6 Sc at 2.89 Å and 2 Rh at 3.41 Å", "Pd": "6 Sn at 2.73 Å and 3 Sc at 2.98 Å", "Sn": "2 Pd at 2.73 Å, 2 Rh at 2.74 Å, 6 Sc (2 at 3.00 and 4 at 3.16 Å) and 2 Sn at 3.41 Å"}, "shortest_distances_of_other_pairs_Å": {"Pd–Pd": 3.41}, "lowest_mixture_of_other_formulas": [{"formula": "ScRhSn", "space_group": "P-62m", "share_of_atoms": 0.5, "formation_energy_eV_per_atom": -0.903, "structure_is_by_analogy": true}, {"formula": "Sc3RhPd2Sn3", "space_group": "P-62m", "share_of_atoms": 0.5, "formation_energy_eV_per_atom": -0.917, "structure_is_from": "OQMD"}], "energy_above_that_mixture_meV_per_atom": 17}, "notes_on_the_results": {"notes": ["The formation energy is relative to hcp Sc (ferromagnetic in r²SCAN, unlike the real metal; the moments lower that metal by about 40 meV per Sc atom), fcc Rh, fcc Pd (ferromagnetic in r²SCAN, unlike the real metal; the moments lower that metal by about 10 meV per Pd atom) and grey Sn.", "No lower state came from starting with parallel spins."]}, "run_times": {"relaxation_and_ground_state": ["The learned potential PET-MAD, first guess at the structure, which DFT may not use (9 atoms): 13 s on 4 vCPUs (AMD EPYC).", "r²SCAN single point, 5 runs (9 atoms): from 11 s (275 k-points, light settings) to 21 s (735 k-points) on 4 vCPUs (AMD EPYC), summing to 85 s.", "r²SCAN relaxation (9 atoms, 275 k-points, 5 steps): 23 s on 4 vCPUs (AMD EPYC).", "r²SCAN relaxation (9 atoms, 735 k-points, 5 steps): 15 s on 16 vCPUs (AMD EPYC).", "r²SCAN single point with band energies (9 atoms, 324 k-points, bands at 140 k-points): 12 s on 16 vCPUs (AMD EPYC).", "r²SCAN single point with density of states (9 atoms, 144 k-points, 1,152-point k-mesh for the density of states): 24 s on 4 vCPUs (AMD EPYC).", "r²SCAN+SOC single point with density of states (9 atoms, 144 k-points, 1,152-point k-mesh for the density of states): 26 s on 16 vCPUs (AMD EPYC).", "Together these used 24 vCPU-minutes."]}}